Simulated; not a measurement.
{"formula": "CsNa2BiCl6", "space_group": "R3", "property": "refractive index and optical absorption", "method": {"name": "r²SCAN+rVV10 by independent particles, moved to HSE06's gap, without excitons, local fields, phonons or spin–orbit coupling", "program": "dft", "known_error": "In our tests on 54 crystals with direct gaps over 1.2 eV, it missed the refractive index measured below the gap by 3% on average, while Abbe numbers were about a quarter too high, and absorption near the edge was often only half the measured."}, "notes": ["The onsets share the error of HSE06's gap. In our tests on 56 compounds of Tl, Pb or Bi, HSE06 without spin–orbit coupling missed the measured gap by 0.5 eV on average, and was usually too wide.", "Coordinates of k are in the reciprocal axes of the conventional cell.", "The remaining notes are on the crystal's structure and ground state.", "Without spin–orbit coupling, the gap in r²SCAN+rVV10 of a compound of Pb, Bi or Po can be far wider than the real one, as it is in PbTe and Bi₂Te₃.", "With spin–orbit coupling a gap in r²SCAN+rVV10 is usually too narrow, so it needn't be nearer the real one than the gap without."], "caution": "Some of these results are doubtful; see the notes after them.", "structure": {"cell": {"a": 7.216, "c": 19.384}, "sites": [["Cs", "3a", 0, 0, 0], ["Na", "3a", 0, 0, 0.2176], ["Na", "3a", 0, 0, 0.7406], ["Bi", "3a", 0, 0, 0.5447], ["Cl", "9b", -0.0085, 0.3269, 0.1438], ["Cl", "9b", 0.1303, 0.7821, 0.3031]], "relaxed_in": "r²SCAN+rVV10", "starting_structure": "a calculated one from the Alexandria database"}, "values": {"refractive_index_at_long_wavelengths": 1.79, "electronic_permittivity": 3.22, "refractive_index_at_589_nm": 1.84, "refractive_index_at_589_nm_by_polarisation": {"across c": 1.84, "along c": 1.83}, "birefringence_at_long_wavelengths": 0.008, "birefringence_at_589_nm": 0.01, "abbe_number": 24, "onset_of_direct_absorption_at_1_per_μm_eV": 5.18, "onset_above_band_gap_eV": 0.16, "onset_of_direct_absorption_at_10_per_μm_eV": 5.18, "direct_absorption_at_589_nm_per_μm": 0, "efficiency_of_an_ideal_solar_cell_0.5_μm_thick_by_direct_absorption_percent": 0.0}, "ground_state": {"method": "r²SCAN+rVV10", "program": "dft", "energy_above_hull_meV_per_atom": 35, "magnetic_order": "none"}, "notes_on_the_results": {"notes": ["Every transition is moved up by 0.59 eV, which makes the least direct gap 5.18 eV, as in HSE06. The band gap in HSE06 is 5.02 eV, and without phonons nothing is absorbed between the two.", "The transition across r²SCAN+rVV10's least direct gap, at the zone-boundary point k = (0, 0, 1.5), is allowed: its Kane energy 2|p|²/m is 1.09 eV, as a mean over polarisations (0.00 across c and 3.3 along c).", "Up to 12 eV, the mean ε₂, smoothed by 0.1 eV, has peaks of 5.4 at 5.4 eV, 6.0 at 6.7 eV and 1.8 at 8.3 eV.", "Spin–orbit coupling, which is left out, narrows the least direct gap by 1.22 eV, and may move the onsets by as much."]}, "run_times": {"this_property": ["HSE06 single point with band energies (10 atoms, 25 k-points, bands at 6 k-points): 32 s on 16 vCPUs (Intel Xeon).", "r²SCAN+rVV10 single point with independent-particle optics (10 atoms, 4×4×4 k-mesh, 94 bands, k·p interpolation between the k-points): 36 s on 4 vCPUs (Intel Xeon).", "r²SCAN+rVV10 single point with independent-particle optics (10 atoms, 4×4×4 k-mesh, 1 k-point for the optics, 29 empty bands): 27 s on 4 vCPUs (AMD EPYC).", "Together these used 13 vCPU-minutes."]}}